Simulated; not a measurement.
{"formula": "K2PdCl4", "space_group": "P4/mmm", "property": "dielectric response", "method": {"name": "r²SCAN perturbation theory for the field, and r²SCAN+rVV10 finite displacements for the vibrations, at 0 K", "program": "dft", "known_error": "In our tests against measurements, in r²SCAN, electronic permittivities under 5, in transition metals' compounds, were typically 10% off (4 crystals), and static ones under 20 were 4% off (85, mostly measured at room temperature)."}, "notes": ["The indices and the reflectance, at normal incidence, hold well below the gap and above the vibrations, and the polarisability is by Clausius and Mossotti's relation. A single permittivity is a mean over directions, and the single index and the reflectance follow from the mean electronic permittivity. The principal indices are listed lowest first, and the birefringence is their spread.", "Tensors have x along a and y in the plane of a and b, and a Born tensor is that of the atom at its site's listed position, with a row for each direction of the field.", "The listed frequencies are harmonic, at Γ and transverse, with each degenerate set given once. Stability away from Γ wasn't calculated.", "The remaining notes are on the crystal's structure and ground state.", "In our tests on compounds of Rh, Ir, Pd, Pt or Au with oxygen or a halogen, the gap in r²SCAN+rVV10 was typically 30 to 50% narrower than HSE06's, which may itself be too wide."], "values": {"static_permittivity": 4.55, "electronic_permittivity": 2.73, "ionic_permittivity": 1.81, "refractive_index": 1.65, "principal_refractive_indices": [1.548, 1.704, 1.704], "birefringence": 0.156, "reflectance_below_the_gap": 0.061, "electronic_polarisability_Å3_per_formula_unit": 17.2, "static_permittivity_tensor": [[4.9, 0, 0], [0, 4.9, 0], [0, 0, 3.85]], "electronic_permittivity_tensor": [[2.9, 0, 0], [0, 2.9, 0], [0, 0, 2.4]], "born_charges_e": [{"site": "K", "mean": 1.16, "tensor": [[0.66, 0, 0], [0, 1.58, 0], [0, 0, 1.24]]}, {"site": "Pd", "mean": 0.77, "tensor": [[1.13, 0, 0], [0, 1.13, 0], [0, 0, 0.05]]}, {"site": "Cl", "mean": -0.77, "tensor": [[-0.84, -0.33, 0], [-0.33, -0.84, 0], [0, 0, -0.63]]}], "infrared_active_frequencies_cm-1": [99, 111, 122, 167, 197, 326], "permittivity_that_each_adds": [0.71, 0.21, 0.41, 0.28, 0.09, 0.13], "other_optical_frequencies_cm-1": [87, 106, 114, 116, 201, 266, 303], "highest_polar_longitudinal_frequency_cm-1": 338}, "measured": ["The measured highest infrared-active phonon that isn't an LO mode is 332 cm⁻¹, by far-infrared spectroscopy (Adams and Morris, Nature, 1965).", "A measured frequency includes anharmonicity, which a harmonic one leaves out, and a mode that the measurement doesn't see can lie higher.", "Measured: highest zone-centre phonon 332 cm⁻¹ (powder, far-infrared spectrum).", "Measured: highest zone-centre phonon 336 cm⁻¹ (vibrational spectroscopy).", "Measured: refractive index 1.71 (at 589 nm, in the basal plane)."], "structure": {"cell": {"a": 7.002, "c": 4.008}, "sites": [["K", "2e", 0, 0.5, 0.5], ["Pd", "1a", 0, 0, 0], ["Cl", "4j", 0.2339, 0.2339, 0]], "relaxed_in": "r²SCAN+rVV10", "starting_structure": "a measured one from the Crystallography Open Database"}, "ground_state": {"method": "r²SCAN+rVV10", "program": "dft", "energy_above_hull_meV_per_atom": 0, "magnetic_order": "none"}, "notes_on_the_results": {"notes": ["Of the 1.81 that the ions add to the mean permittivity, 0.71 comes from the vibration at 99 cm⁻¹ (kinetic energy 69% K, 19% Pd and 13% Cl), 0.41 from that at 122 cm⁻¹ (96% K) and 0.28 from that at 167 cm⁻¹ (56% Cl, 27% K and 18% Pd). The polar vibrations' mean frequency, weighted by what each adds and taken over inverse squares, is 118 cm⁻¹.", "The lowest optical vibration's kinetic energy is 100% Cl, and the highest one's 56% Cl and 43% Pd.", "The structure's symmetry forbids piezoelectricity."]}, "run_times": {"this_property": ["r²SCAN+rVV10 finite-difference Γ-point phonons with their ground state (7 atoms, 72 k-points): 16 s on 16 vCPUs (AMD EPYC).", "r²SCAN DFPT permittivity and Born charges with their ground state (7 atoms, 72 k-points, further k-points of its own for the field's response): 20 s on 4 vCPUs (AMD EPYC).", "Together these used 5.6 vCPU-minutes."]}}